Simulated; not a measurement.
{"formula": "Mg2InPN4", "space_group": "Pmn2_1", "property": "point defect", "of": {"defect": "Zn on In's site"}, "method": {"name": "r²SCAN supercell at one k-point, searched from several starting structures in PBEsol, corrected for its size, and set against HSE06's band edges", "program": "VASP 6.6.1, with our DFT code for the band edges and the permittivity, and pydefect 0.10.1 for the correction", "known_error": "Twenty-four acceptors' levels were 0.26 eV from measured ones on average, and mostly too deep, and localised holes were up to 0.8 eV too deep; formation energies were 0.5 eV off for Schottky and Frenkel pairs, nearly all in halides, and a like calculation of neutral oxygen vacancies was 0.8 eV off."}, "notes": ["Charges from +1 to −1 were calculated, in a supercell of 64 atoms whose images lie 10.0 Å apart. There, at one mean-value k-point, away from Γ, VASP relaxed nine defect structures with PBEsol, and then, with r²SCAN, the best at each charge that the defect held. A relaxation stops, often at its first step in the second functional, once it is predicted to gain under 4 meV more in the first or 8 meV in the second, and that gain is counted. One that runs out of steps may have up to 50 meV left. The size correction (after Kumagai and Oba) uses a static permittivity of 7.8 to 9.9 by axis.", "The remaining notes are on the crystal's structure and ground state.", "The gap in r²SCAN is typically 20 to 30% too narrow, by our tests."], "caution": "Some of these results are doubtful; see the notes after them.", "structure": {"cell": {"a": 6.433, "b": 5.662, "c": 5.23}, "sites": [["Mg", "4b", 0.2472, 0.169, 0], ["In", "2a", 0, 0.3522, 0.4981], ["P", "2a", 0, 0.676, 0.9925], ["N", "2a", 0, 0.3938, 0.0828], ["N", "2a", 0, 0.6898, 0.6775], ["N", "4b", 0.2078, 0.8188, 0.1046]], "relaxed_in": "r²SCAN", "starting_structure": "a calculated one from the Alexandria database"}, "values": {"host_band_gap_eV": 3.22, "stable_charges": [0, -1], "further_charges_may_be_stable": true, "transition_levels": [{"charges": "0/-1", "above_valence_band_eV": 0.77, "below_conduction_band_eV": 2.45, "kind": "hole localised at the defect"}], "formation_energy_with_fermi_level_at_valence_band_top_eV": {"0": 1.57, "-1": 2.34}, "formation_energy_with_fermi_level_in_mid_gap_eV": 0.73, "growth_for_these_energies": {"chemical_potentials_from_elements_at_0_K_eV": {"Zn": -0.03, "In": 0.0}, "in_equilibrium_with": ["the phases into which the crystal would decompose, in its place", "elemental In", "solid InN from the Materials Project", "solid ZnIn₂ from Alexandria"]}, "unpaired_electrons": {"0": 1, "-1": 0}, "capture_of_a_carrier": {"charge_before": 0, "captures": "electron", "zero_phonon_line_eV": 2.45, "relaxation_energy_eV": 0.53, "mean_phonon_energy_meV": 76, "huang_rhys_factor": 6.9, "classical_barrier_to_nonradiative_capture_eV": 1.73, "emission_peak_if_radiative_eV": 1.92, "emission_width_at_300_K_eV": 0.5}}, "ground_state": {"method": "r²SCAN", "program": "our DFT code", "energy_above_hull_meV_per_atom": 8, "magnetic_order": "none"}, "notes_on_the_results": {"notes": ["Aligned by the mean electrostatic potential, HSE06's valence-band top lies 0.65 eV below r²SCAN's, and its conduction-band bottom 0.19 eV above r²SCAN's, whose gap is 2.38 eV with the supercell's settings. Unless it is said below, a deep level stays put while those edges move, so its depth changes by that edge's shift.", "At the level (0/−1) the hole is localised on a single N (one with 2 Mg, 1 P and 1 Zn neighbours). Its energy is taken from the orbital that it empties, in the distorted cell with that orbital filled, since r²SCAN would spread it out, and moves with the valence-band top from r²SCAN to HSE06. It isn't known whether the defect can turn positive, since no starting structure put a second hole into the first one's distortion.", "At a charge of −1, it has 4 N at 2.04 to 2.14 Å, where In had 4 N at 2.13 to 2.19 Å. At a charge of 0 the defect has the localised hole. 47% of its orbital is on one N, with 21% in all on two more N nearby. The first N's bond to P, of 1.63 Å, lengthens by 0.04 Å, its 2 bonds to Mg, of 2.02 Å, lengthen by 0.07 Å, and its bond to Zn, of 2.04 Å, lengthens by 0.05 Å.", "By these energies the crystal can't form from N₂ at 1000 K and 1 bar (−1.03 eV for N), so, of the growths that its competing phases allow, the one that needs the least of that gas is taken, whether or not it is the best. These energies put the crystal 8 meV per atom above its competing phases of other formulas, which is within the functional's error, so it is taken as level with them, which narrows the chemical potentials' range or fixes them.", "At a charge of 0 the defect can capture an electron from the conduction-band bottom, which frees 2.45 eV. The atoms then move, by 1.2 amu^½ Å in mass-weighted distance, and give 0.53 eV to phonons, so the emission peaks at 1.92 eV. Of that relaxation, 0.21 eV is the correction for the cell's size, mostly for the ions' polarisation beyond it. The motion and its forces are only those within the cell. By the forces that set off that motion, the phonons' mean energy is 76 meV, and so the Huang–Rhys factor is 6.9. That makes the band 0.47 eV wide at half its height in the cold, and 0.50 eV at 300 K. The two states' parabolas cross 1.7 eV up, which is the classical barrier to capture without light. Any error in HSE06's gap passes into these energies. Stiff modes rule the phonons' mean energy, so the Huang–Rhys factor is a lower bound. In our tests in GaN, this method's emission peaks were 0.15 to 0.9 eV too low.", "With the Fermi level less than 0.88 eV below the conduction-band bottom its energy is below zero, so it would form until it had pushed the Fermi level back.", "Only the nearest neighbours are listed, so longer bonds may be left out. HSE06 often makes so wide a gap too narrow, by a few tenths of an eV or, in the widest, by over 2 eV, so levels may lie further from one edge or both than is given, and one just inside the true gap may be missed. The edges' error also passes into the formation energies of charged states, and of those with a shallow or localised carrier."]}, "run_times": {"this_property": ["Our DFT code, r²SCAN single point (16 atoms, 48 k-points): 7 s on 4 vCPUs (Intel Xeon 6975P-C).", "Our DFT code, HSE06 single point with band energies (16 atoms, 54 k-points, bands at 2 k-points): 54 s on 16 vCPUs (AMD EPYC).", "Our DFT code, r²SCAN single point with band energies (16 atoms, 108 k-points, bands at 4 k-points): 18 s on 4 vCPUs (AMD EPYC).", "Our DFT code, r²SCAN DFPT Γ-point phonons, permittivity and Born charges with their ground state (16 atoms, 96 k-points, further k-points of its own for the field's response): 52 s on 16 vCPUs (AMD EPYC).", "pydefect, finite-size charge corrections, 15 runs: 2 to 3 s each on 4 vCPUs (AMD EPYC), summing to 41 s.", "Its runs, timed or not, include those on the perfect crystal, and any on an element, but not those behind its hull of competing phases."]}}